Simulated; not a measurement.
{"material": "amorphous SiO₂/largely crystalline HfO₂ with an oxide layer of 50% Ga and 50% Nb", "family": "dipole layers between amorphous silica and largely crystalline hafnia", "design": {"dopant": "Ga", "codopant": "Nb", "share": 50}, "added_cations_1e14_per_cm2": {"Ga": 3.63, "Nb": 3.63}, "method": "Learned potentials made this structure. NEP89 quenched the two films, and PET-MAD relaxed them, and then, with every mass set to 25 u, melted the middle of the stack at 5000 K, held it at 3200 K for 4.5 ps, cooled it to 1400 K in 9 ps and then to 100 K, and relaxed it. r²SCAN at 500 eV (PAW, Γ point, dipole correction) then relaxed it for up to 12 steps, towards 0.12 eV/Å. Atoms tagged 0 stayed where the potentials put them, and those tagged 2 moved as one body. The undoped stacks' and crystalline oxides' values were calculated beforehand in the DFT code, with the same PAW files. A threshold shift is the vacuum step of a blank, which is the same stack with a layer of HfO₂, less this stack's.", "check_against_measurements": "This method missed its check: for six elements, differences between mean shifts were 0.32 V off, where 0.25 was allowed and predicting no change gives 0.44. That supports a large change's direction, and not its size. The other quantities are unchecked. No measured shift was compared for Ga. No measured shift was compared for Nb.", "limits": "There is no silicon channel, gate metal or fixed charge, and the layer was put at the interface by hand. The potentials have no explicit long-range electrostatics. PET-MAD's energies favour large dipoles more than r²SCAN's do, so it probably exaggerates differences between layers. The slab's free faces can set its gap. The melt's height is fixed by an assumed volume for each oxide, which the added thickness mostly repeats.", "note": "This is one small glass. Its step scatters from glass to glass by 0.6 to 1.2 V, depending on the layer, so only the mean of many is a prediction. A state's shares are as the DFT code divides it among the atoms, and another division would give other shares.", "zero_of_the_shifts": "The blank only adds HfO₂ to HfO₂, which should shift nothing, yet its vacuum step lies 0.26 ± 0.05 V from that of the stack with no layer, for an unknown cause. So the zero of these shifts is unsure by about that much, and those from the blank were mostly more negative than the measured ones. This layer's mean shift is negative from the blank and positive from the stack with no layer, so the calculation doesn't show which way it moves a threshold.", "threshold_shift_of_all_cells_V": {"mean": -0.053, "standard_error": 0.07, "cells": 127, "mean_from_the_stack_with_no_layer": 0.209}, "r2SCAN": {"vacuum_step_hafnia_less_silica_eV": -1.79, "slab_gap_eV": 3.551, "highest_filled_state_shares": {"O": 0.95, "Si": 0.04, "Hf": 0.0, "Nb": 0.01, "Ga": 0.0}, "lowest_empty_state_shares": {"O": 0.31, "Si": 0.03, "Hf": 0.01, "Nb": 0.65, "Ga": 0.0}, "threshold_shift_V": -0.105, "largest_force_left_eV_per_angstrom": 0.596, "dopants": {"Ga": {"effective_coordination_number": 4.34, "oxygen_bond_angstrom": 1.889, "share_of_its_oxygens_on_Si": 0.43, "share_of_its_oxygens_on_Hf": 0.64}, "Nb": {"effective_coordination_number": 4.45, "oxygen_bond_angstrom": 1.899, "share_of_its_oxygens_on_Si": 0.32, "share_of_its_oxygens_on_Hf": 0.63}}, "Si_O_Si_bridges": 41, "oxygens_on_one_Si": 15, "O_O_bonds": 0}, "structure_from_the_learned_potentials": {"cell_angstrom": [10.5, 10.5, 29.0], "elements": "O O O O Si Si O Si Si Si Si O O Si O O O O Si O O O Si O O O Si Si O Si Si Si Si O O O O Si O O O Si O Si O O O O Si O O O O O O Si Si O Si O O O O O Si O O O O Si O O Hf O O O O O O O O O O O O O O Hf O Hf O Hf O O Hf O O O O O Hf Hf O Hf O O O O O Hf O Hf Hf Hf O Hf O Hf O Hf O O O O O O Hf Hf Hf O Hf O O O Hf Hf Hf O O O O Hf Hf O Nb O O O O Ga O Nb O Nb O Ga O Ga Nb O O O O O O O O Ga", "tags": "111001101011111101001001001001000101011101111011100000110100111010100101112111121122211222112212121121212222222112221212121211122212112121121112111111111111111111111111", "positions_angstrom": [[1.127, 4.053, 10.968], [9.07, 4.653, 11.818], [0.529, 5.768, 12.827], [1.158, 9.436, 7.173], [10.282, 9.322, 7.979], [7.81, 8.243, 16.202], [7.302, 5.931, 13.111], [3.871, 9.848, 6.487], [0.083, 4.309, 12.216], [7.702, 5.45, 6.438], [3.961, 0.192, 9.341], [4.39, 6.847, 10.813], [0.952, 6.538, 10.278], [0.824, 7.017, 11.831], [4.053, 9.822, 12.317], [0.128, 2.834, 12.934], [6.388, 6.367, 6.239], [2.745, 1.307, 13.27], [8.786, 3.986, 8.832], [4.925, 8.612, 6.317], [10.234, 4.614, 8.939], [4.45, 1.598, 8.808], [5.206, 7.167, 7.0], [9.263, 0.215, 11.692], [5.641, 7.363, 8.565], [8.546, 9.056, 5.399], [3.664, 6.781, 12.255], [4.771, 2.083, 7.295], [7.656, 3.997, 5.704], [1.078, 5.041, 9.678], [1.164, 9.407, 5.561], [3.706, 4.853, 7.895], [9.131, 0.048, 5.802], [4.839, 4.901, 9.056], [3.899, 6.18, 6.96], [7.893, 3.485, 10.074], [9.299, 10.493, 7.432], [7.523, 4.408, 11.41], [6.706, 5.674, 10.691], [2.831, 6.587, 15.071], [9.624, 7.906, 7.518], [10.376, 9.652, 11.213], [1.216, 10.135, 12.026], [6.554, 2.018, 13.297], [5.246, 10.01, 10.044], [0.422, 7.996, 5.153], [2.862, 0.609, 10.455], [3.358, 5.293, 12.782], [5.476, 6.217, 9.764], [3.931, 3.467, 7.063], [6.352, 2.299, 7.163], [4.395, 0.877, 6.252], [0.125, 0.099, 5.095], [2.744, 9.601, 5.302], [7.955, 1.592, 14.053], [2.709, 0.213, 12.022], [9.46, 7.758, 5.883], [10.168, 8.156, 11.855], [7.792, 2.586, 6.509], [8.871, 6.288, 5.663], [6.735, 3.4, 12.448], [6.113, 0.88, 12.243], [6.624, 7.99, 17.335], [8.246, 1.367, 5.52], [5.537, 10.009, 11.623], [8.867, 2.793, 7.721], [1.882, 4.054, 14.563], [2.251, 5.004, 8.594], [7.91, 5.144, 8.044], [3.06, 5.12, 14.404], [3.472, 9.816, 8.075], [10.484, 9.51, 9.591], [1.97, 5.883, 18.249], [2.542, 1.802, 15.858], [1.526, 9.51, 23.902], [5.681, 9.201, 19.767], [2.613, 3.999, 18.413], [8.446, 5.927, 20.297], [6.661, 5.258, 16.684], [6.769, 6.012, 23.904], [3.074, 9.474, 20.288], [3.752, 9.195, 17.977], [1.841, 7.76, 22.085], [9.584, 9.515, 23.852], [9.58, 6.019, 23.859], [4.473, 4.565, 15.023], [8.813, 6.966, 16.112], [5.621, 0.762, 23.473], [4.371, 4.269, 21.892], [8.213, 6.015, 22.383], [0.424, 0.567, 17.75], [4.216, 7.783, 19.548], [4.371, 0.762, 21.887], [7.097, 4.264, 22.089], [7.255, 6.115, 18.529], [7.096, 0.763, 22.088], [3.696, 6.757, 17.694], [4.327, 6.022, 23.85], [8.634, 7.81, 18.646], [0.42, 9.646, 19.847], [5.625, 4.264, 23.476], [4.361, 0.547, 19.753], [7.095, 7.764, 22.091], [4.448, 4.283, 19.625], [1.844, 0.762, 22.085], [9.623, 0.764, 21.898], [9.583, 2.513, 23.854], [6.77, 9.514, 23.905], [1.842, 4.266, 22.079], [2.959, 9.511, 22.369], [4.328, 9.515, 23.842], [9.86, 0.873, 19.761], [1.606, 2.387, 17.637], [0.378, 0.762, 23.48], [9.622, 4.266, 21.9], [5.621, 7.763, 23.477], [10.454, 1.027, 14.695], [0.379, 4.262, 23.48], [1.448, 7.797, 18.828], [0.376, 7.761, 23.483], [0.455, 5.758, 19.69], [1.525, 6.008, 23.903], [8.409, 9.777, 20.273], [1.526, 2.516, 23.896], [6.06, 0.946, 18.751], [6.447, 4.036, 19.236], [9.068, 1.34, 16.255], [2.962, 6.013, 22.371], [8.211, 9.514, 22.381], [4.328, 2.514, 23.841], [9.672, 4.217, 19.843], [6.77, 2.513, 23.9], [8.502, 0.999, 18.276], [5.626, 6.324, 19.58], [8.213, 2.513, 22.379], [10.127, 7.672, 19.89], [2.96, 2.515, 22.367], [5.436, 2.107, 14.526], [8.429, 2.525, 20.243], [9.624, 7.76, 21.899], [3.181, 5.96, 20.173], [3.44, 8.215, 16.111], [7.291, 9.66, 18.64], [4.37, 7.762, 21.889], [9.492, 5.141, 16.252], [6.615, 8.815, 11.836], [4.22, 9.766, 15.183], [2.284, 7.627, 12.218], [1.682, 9.008, 16.526], [9.523, 1.295, 13.101], [4.719, 7.385, 13.357], [6.579, 7.508, 13.224], [0.447, 2.625, 19.492], [1.787, 9.689, 18.294], [0.768, 5.513, 16.715], [7.163, 2.442, 18.628], [7.13, 8.415, 14.742], [1.386, 2.306, 14.377], [5.777, 3.742, 16.109], [7.374, 2.526, 16.636], [3.876, 2.489, 20.266], [9.108, 4.311, 14.785], [4.799, 3.29, 17.51], [8.792, 4.657, 18.052], [8.328, 9.747, 16.578], [10.338, 2.858, 16.705], [2.746, 0.939, 18.558], [3.883, 0.978, 14.827]]}, "structure_after_r2SCAN": {"cell_angstrom": [10.5, 10.5, 29.0], "elements": "O O O O Si Si O Si Si Si Si O O Si O O O O Si O O O Si O O O Si Si O Si Si Si Si O O O O Si O O O Si O Si O O O O Si O O O O O O Si Si O Si O O O O O Si O O O O Si O O Hf O O O O O O O O O O O O O O Hf O Hf O Hf O O Hf O O O O O Hf Hf O Hf O O O O O Hf O Hf Hf Hf O Hf O Hf O Hf O O O O O O Hf Hf Hf O Hf O O O Hf Hf Hf O O O O Hf Hf O Nb O O O O Ga O Nb O Nb O Ga O Ga Nb O O O O O O O O Ga", "tags": "111001101011111101001001001001000101011101111011100000110100111010100101112111121122211222112212121121212222222112221212121211122212112121121112111111111111111111111111", "positions_angstrom": [[1.331, 3.931, 10.947], [9.267, 4.098, 11.788], [0.571, 5.535, 12.86], [1.158, 9.436, 7.173], [10.282, 9.322, 7.979], [8.05, 7.866, 15.913], [7.507, 5.327, 12.94], [3.871, 9.848, 6.487], [0.296, 4.034, 12.219], [7.702, 5.45, 6.438], [4.06, 0.156, 9.321], [4.268, 6.791, 10.7], [1.03, 6.431, 10.372], [0.902, 6.833, 11.938], [4.191, 9.444, 12.167], [0.5, 2.532, 12.863], [6.388, 6.367, 6.239], [3.01, 0.951, 13.264], [8.786, 3.986, 8.832], [4.925, 8.612, 6.317], [10.247, 4.552, 9.038], [4.45, 1.598, 8.808], [5.206, 7.167, 7.0], [9.407, 0.042, 11.682], [5.641, 7.363, 8.565], [8.546, 9.056, 5.399], [3.747, 6.591, 12.212], [4.771, 2.083, 7.295], [7.656, 3.997, 5.704], [1.129, 4.961, 9.714], [1.164, 9.407, 5.561], [3.706, 4.853, 7.895], [9.131, 0.048, 5.802], [4.885, 4.884, 9.026], [3.899, 6.18, 6.96], [7.769, 3.614, 10.031], [9.299, 10.493, 7.432], [7.628, 4.253, 11.584], [6.658, 5.78, 10.855], [3.185, 6.272, 14.997], [9.624, 7.906, 7.518], [10.487, 9.451, 11.213], [1.37, 9.883, 11.982], [6.768, 1.656, 13.266], [5.393, 9.986, 9.95], [0.422, 7.996, 5.153], [3.004, 0.491, 10.491], [3.513, 5.062, 12.666], [5.476, 6.211, 9.753], [3.931, 3.467, 7.063], [6.352, 2.299, 7.163], [4.395, 0.877, 6.252], [0.125, 0.099, 5.095], [2.744, 9.601, 5.302], [8.203, 1.318, 14.018], [2.88, -0.086, 11.988], [9.46, 7.758, 5.883], [10.242, 7.979, 11.923], [7.792, 2.586, 6.509], [8.871, 6.288, 5.663], [6.859, 3.0, 12.385], [6.304, 0.458, 12.306], [6.852, 7.668, 17.051], [8.246, 1.367, 5.52], [5.68, 9.712, 11.507], [8.867, 2.793, 7.721], [2.193, 3.744, 14.514], [2.251, 5.004, 8.594], [7.91, 5.144, 8.044], [3.358, 4.815, 14.297], [3.472, 9.816, 8.075], [10.53, 9.371, 9.592], [2.218, 5.576, 18.142], [2.813, 1.458, 15.809], [1.795, 9.176, 23.758], [5.97, 8.871, 19.605], [2.827, 3.68, 18.312], [8.708, 5.609, 20.147], [6.922, 4.922, 16.54], [7.038, 5.678, 23.76], [3.329, 9.125, 20.147], [4.031, 8.905, 17.877], [2.11, 7.426, 21.941], [9.853, 9.181, 23.708], [9.849, 5.685, 23.715], [4.803, 4.243, 14.801], [9.072, 6.589, 16.007], [5.89, 0.428, 23.329], [4.64, 3.935, 21.748], [8.482, 5.681, 22.238], [0.675, 0.229, 17.641], [4.514, 7.452, 19.446], [4.64, 0.428, 21.742], [7.366, 3.93, 21.945], [7.52, 5.784, 18.349], [7.364, 0.429, 21.944], [3.944, 6.457, 17.615], [4.596, 5.688, 23.706], [8.823, 7.502, 18.499], [0.687, 9.314, 19.743], [5.894, 3.93, 23.332], [4.62, 0.209, 19.595], [7.364, 7.43, 21.947], [4.709, 3.951, 19.475], [2.113, 0.428, 21.94], [9.892, 0.43, 21.754], [9.852, 2.179, 23.709], [7.039, 9.18, 23.76], [2.11, 3.932, 21.935], [3.228, 9.177, 22.224], [4.597, 9.181, 23.697], [10.1, 0.512, 19.612], [1.852, 2.067, 17.551], [0.647, 0.428, 23.335], [9.891, 3.932, 21.755], [5.89, 7.429, 23.333], [10.723, 0.746, 14.624], [0.648, 3.929, 23.336], [1.576, 7.474, 18.595], [0.645, 7.427, 23.339], [0.713, 5.437, 19.589], [1.794, 5.674, 23.759], [8.658, 9.435, 20.109], [1.795, 2.182, 23.752], [6.294, 0.618, 18.573], [6.694, 3.692, 19.1], [9.282, 1.016, 16.107], [3.23, 5.68, 22.227], [8.48, 9.18, 22.236], [4.597, 2.18, 23.696], [9.942, 3.893, 19.706], [7.038, 2.179, 23.756], [8.747, 0.592, 18.11], [5.91, 6.0, 19.421], [8.482, 2.179, 22.235], [10.333, 7.358, 19.736], [3.229, 2.181, 22.222], [5.688, 1.743, 14.522], [8.672, 2.182, 20.079], [9.892, 7.426, 21.754], [3.441, 5.648, 20.042], [3.78, 7.907, 16.028], [7.542, 9.301, 18.438], [4.639, 7.428, 21.744], [9.796, 4.76, 16.13], [6.727, 8.473, 11.585], [4.598, 9.435, 15.097], [2.356, 7.404, 12.407], [2.02, 8.726, 16.375], [9.787, 1.112, 13.056], [5.022, 7.03, 13.187], [6.83, 7.022, 12.823], [0.689, 2.282, 19.394], [2.037, 9.358, 18.159], [1.048, 5.192, 16.584], [7.414, 2.101, 18.502], [7.494, 7.844, 14.365], [1.693, 1.994, 14.318], [6.022, 3.414, 15.985], [7.623, 2.219, 16.55], [4.163, 2.156, 20.116], [9.442, 3.96, 14.635], [5.006, 3.018, 17.376], [9.056, 4.341, 17.931], [8.547, 9.39, 16.271], [10.567, 2.551, 16.627], [2.967, 0.619, 18.476], [4.155, 0.626, 14.795]]}, "run_times": ["melt and quench of 2 cells with the learned potential PET-MAD, 64 runs (168 atoms): 3,096 to 5,842 s each on 4 vCPUs (AMD EPYC, Intel Xeon).", "r²SCAN relaxation, 127 runs (168 atoms): 116 to 860 s each on 16 vCPUs (AMD EPYC, Intel Xeon).", "HSE06 single point, 4 runs (168 atoms): 423 to 811 s each on 16 vCPUs (AMD EPYC, Intel Xeon)."]}